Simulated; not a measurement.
{"formula": "BaSrNiF6", "space_group": "P-31c", "property": "lattice thermal conductivity", "of": {"temperature_K": 300}, "method": {"name": "harmonic phonons by finite displacements in r²SCAN+U", "program": "Our DFT code for the forces and phonopy 4.13 for the interpolation, with our own scripts for the force constants and sums", "known_error": "In our tests of r²SCAN, 11 of 136 crystals with a measured structure had an imaginary mode, and in 7 crystals whose lowest mode was at 20i to 73i cm⁻¹, VASP's lay within 9 cm⁻¹ of it."}, "notes": ["The remaining notes are on the crystal's structure and ground state.", "In our tests on five chlorides and bromides, the gap in r²SCAN with a U was up to 1.5 eV too narrow. We have tested no fluoride, whose gap may be several eV too narrow.", "r²SCAN+U can choose the wrong magnetic order, or give one to a crystal that really has none."], "caution": "Some of these results are doubtful; see the notes after them.", "values": {"conductivity_W_per_m_K": null}, "structure": {"cell": {"a": 5.859, "c": 10.74}, "sites": [["Ba", "2b", 0, 0, 0], ["Sr", "2c", "1/3", "2/3", 0.25], ["Ni", "2d", "2/3", "1/3", 0.25], ["F", "12i", 0.0487, 0.3826, 0.643]], "relaxed_in": "r²SCAN+U (U = 2.4 eV on Ni)", "starting_structure": "a calculated one from the Alexandria database"}, "ground_state": {"method": "r²SCAN+U", "program": "our DFT code", "energy_above_hull_meV_per_atom": 110, "magnetic_order": "ferromagnetic", "kind_of_order_is_decided_in_this_method": false}, "notes_on_the_results": {"notes": ["No conductivity was calculated, since the Boltzmann equation needs every phonon to be real.", "There are imaginary modes at 2 of the 4 wavevectors that were calculated. The lowest calculated mode is 41i cm⁻¹ at Γ. It has 66% of its kinetic energy on F, 13% on Ba and 12% on Sr. F moves furthest. So the crystal would distort at 0 K, unless zero-point motion prevents it. Heat can make such a structure stable, which harmonic phonons can't show.", "The remaining notes are on the crystal's structure and ground state.", "The magnetic order is undecided, since the lowest states are too close to rank with confidence."]}, "run_times": {"this_property": ["Our DFT code, r²SCAN+U single point (18 atoms, 4×4×4 k-mesh, spin-polarised): 36 s on 4 vCPUs (Intel Xeon).", "Our DFT code, r²SCAN+U single point, 47 runs (spin-polarised): from 26 s (18 atoms, 4×4×4 k-mesh) to 2.2 min (36 atoms, 32 k-points) on 16 vCPUs, summing to 43 min.", "Our DFT code, PBEsol+U single point, 2 runs (18 atoms, spin-polarised): 11 s (48 k-points) and 31 s (150 k-points) on 4 vCPUs (Intel Xeon).", "Our DFT code, PBEsol+U relaxation (18 atoms, 48 k-points, spin-polarised, 5 steps): 10 s on 16 vCPUs (AMD EPYC).", "Our DFT code, PBEsol+U single point with band energies, 2 runs (18 atoms, 150 k-points, spin-polarised): 13 s (bands at 24 k-points) and 17 s (bands at 40 k-points) on 16 vCPUs (AMD EPYC).", "Our DFT code, PBEsol+U DFPT permittivity and Born charges with their ground state (18 atoms, 48 k-points, further k-points of its own for the field's response, spin-polarised): 32 s on 16 vCPUs (AMD EPYC).", "phonopy, phonon spectrum and thermal properties from given force constants (18 atoms): 11 s on 4 vCPUs (Intel Xeon).", "phonopy, phonon density of states from given force constants (18 atoms): 4 s on 4 vCPUs (Intel Xeon).", "Together these used 12 vCPU-hours."]}}